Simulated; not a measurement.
{"film": "CuAl", "face": "η₂-CuAl(001)", "precursor": "Cu(hfac)2", "co_reactants": ["AlH(CH3)2"], "abbreviations": {"Hhfac": "hexafluoroacetylacetone (enol), C5H2O2F6", "hfac": "hexafluoroacetylacetonate, C5HO2F6"}, "about": "A calculated cycle of thermal atomic layer deposition (ALD), in growth on one face of the film itself, so it says nothing of nucleation on another material. Its values are calculated, and use a measurement only where they say so. The precursor and the process may never have been tried, and volatility wasn't calculated. * marks an adsorbed species, (g) a gas and (s) a solid. Formulas show which atoms are joined, and no multiple bonds.", "caveat": "In rev-vdW-DF2's tests of this slab with Cl, CO and an adatom, a finer k-mesh than the energies' moved an energy of adsorption by up to 0.02 eV (1.6%), a wider cell (where the site was the same) by 0.01 eV (1.1%), and more held layers by 0.05 eV (3.6%), where the percentages are of those energies' mean size. The film is taken to be this form of the crystal, though it may grow in another, or be amorphous.", "series": ["Thermal ALD on η₂-CuAl(001) with AlH(CH3)2, in which the metal's precursor changes", "Thermal ALD on η₂-CuAl(001) from Cu(hfac)2, in which the co-reactant changes", "Thermal ALD from Cu(hfac)2 and AlH(CH3)2, in which the film or its face changes"], "conditions": "Cu(hfac)2 at 10 Pa for 2 s, then AlH(CH3)2 at 100 Pa for 10 s, each followed by 5 s in vacuum. Single AlH(CH3)2 units are in equilibrium with larger molecules, which are taken to land as such units with no barrier.", "method": {"slab": "The slab was cut from the crystal at rev-vdW-DF2's lattice (a = 12.064, b = 4.085, c = 6.914 Å), and is 11.3 Å thick, with its lowest 70% of atoms held and Al and Cu outermost. That cell is monoclinic, with β = 124.9°. In rev-vdW-DF2 it had the lowest surface energy of 43 endings of 6 low-index faces that aren't polar, each in its smallest cell, at chemical potentials midway between those of the film's equilibria with its two neighbouring solids.", "dft": "Plane-wave PAW DFT in our DFT code. Each adsorbed fragment and each step was calculated alone on a slab about 11 to 14 Å wide. Learned potentials proposed poses and paths, and rev-vdW-DF2 gave the structures and the adsorbates' harmonic vibrations. r²SCAN+rVV10, optB88-vdW and RPBE are single points on those. optB88-vdW is close kin to rev-vdW-DF2, so their agreement shows little. RPBE has no dispersion, and can leave a molecule unbound on those structures, which acts as a false barrier to its landing, so its kinetics means little for bulky precursors.", "network": "The steps were listed by rule: the loss of each ligand, the scissions of small fragments, chosen transfers of H and of ligands, and the ways to volatile products. A step outside that list may be faster. A metal complex or silane that any of our cycles doses is taken only in the pose in which it lands, even where a step makes it on the face. Some have a form that is lower by 0.2 to about 2 eV, so such a step can be far too slow. A larger ligand breaks down only by the one or two routes that a rough search with the learned potential PET-MAD found easiest, and takes H in one order. That choice matters: for one Ru precursor, adding other cycles' carbon fragments cut the growth 7 to 600 times, and the precursor's own deposition thousands of times. The co-reactant by itself runs on all this cycle's steps, which depend on the precursor's ligands, so its own deposit, and whether growth counts as self-limited, can differ greatly between cycles on one face.", "rates": "Harmonic transition-state theory, on the adsorbates' own modes less a saddle's lowest, with those under 50 cm⁻¹ raised to that, and ideal gases with their full entropy. There's no tunnelling, and equivalent paths count once. Diffusion and a molecule's landing in its adsorbed state are assumed to have no barrier. An atom joins or leaves a solid, with no barrier, as a bare adatom. On a flat face a lone one usually lies well above the solid, so the last ligand may leave more easily at a real step or island. A metal atom can also do so with one of the face's O, as at a kink, and in a further run with one halogen. Either can give etching, which may or may not be real. Where DFT's layers of a compound film's own elements, or of Al or Zn, gather into islands, atoms also pass straight between those and the solids, which can speed etching as well as growth, though a step's values are a lone adatom's. Other atoms first have to leave theirs.", "simulation": "Our own mean-field rate equations, with 15 sites a nm² and nothing fitted to measurements, ran from the clean face for up to 100 cycles. Residues can go on building up for thousands, so even a growth that isn't marked as still changing may later fall, or stop. By-products never return, one with a metal, Si or B but no C or H leaves no faster than its vapour pressure in that functional allows (where it isn't also a reactant, and the calculated solids and 100 Pa of O2 can make it up; RPBE's is often many powers of ten above the others', and can give false etching), and the face keeps its structure. In a cycle, residues stay on top and block the face, and a solid that their chemical potentials favour is only noted. The precursor was also run by itself, on the steps that all its cycles on this face share, and once more with its metal's carbides, nitrides, oxides and phosphides free to grow and one atomic layer of the film within reach. Any carbon of its own can also become graphite, with no barrier, in a third such run, and in no other. In those three its own O, and its N except on a nitride, are crowded as its other fragments are. No other solid has a surface of its own, so the model can miss the growth of an oxide that ends a real window. The cycles ended sooner only where they repeated exactly, or were very slow to integrate. Any others are marked as still changing if their deposit varied by over 5% plus 0.005 atoms a nm² in the last 30, unless they swing. A swing's mean can depend on the time steps. The metal and each calculated compound of the film's two elements can grow, with no barrier to nucleation or to mixing, though a bare metal atom reaches a compound only through its pure solid, and one atomic layer of the earlier film can react in each cycle, or in the whole of a reactant's run by itself. Many windows rest on that depth. Bare foreign adatoms that are under 1e-20 a site name no solid, unless the face also holds islands of them, or bare carbon chains.", "crowding": "A fragment's binding weakens as in DFT's layers of it, or of one with the same two or more atoms other than H, and steeply beyond the densest, which a small cell can make too sharp for a large ligand. Any other, and NH3, is raised by the layer's spreading pressure times its van der Waals footprint, and if it's volatile by at most its binding. Any attraction in DFT's layers is left out, unless single atoms gather into islands. A gas with a calculated vapour pressure counts as volatile above 1e-4 Pa, a sharp switch that can itself start or stop the growth. Only this cycle's own layers lend their curves, so another cycle on this face may crowd the same fragment differently. A molecule that may lie on top of the layer takes almost no room, so one that evaporates slowly can pile up past a layer. A metal complex's saddle is raised as its reactants are, and any other by the mean of its two sides. There are no hydrogen bonds between unlike species, so NH3 and H2O are hindered too much. In 5678 of our rev-vdW-DF2 calculations of a fragment or a saddle in a layer of another, made after this rule was chosen, the mean rise was 0.52 eV, and 0.80 eV by this rule, whose mean error was 0.50 eV (77% of the rises' mean size). 40% of those layers were of O, CO, Cl or F, and 75% on pure metals. A full layer can jam, since a step's products need their whole size in it, which can give a false lack of growth. Growth can be very sensitive to those sizes: making one residue 7% smaller cut one cycle's a hundredfold, and giving fragments that differ only in H their own sizes, in place of one, moved some onsets by over 200 K, in several functionals alike. The model also assumes that H crowds only H, that bare metal atoms crowd only each other, that a co-reactant's own O, N, halogen, Si, B, Al or Zn species crowd only each other (but for O beside a halide or oxide precursor), and that all the rest crowd each other. In DFT's layers those groups do crowd each other. The assumption stands in for a real layer's defects and for reactions on top of it, so the groups' amounts can add up to more than a real face holds. One further run has a single group. Where a layer was calculated in two cells, and its lone fragment binds more strongly in the wider one than in the narrower, that gain is left out, as is any smaller repulsion."}, "checks_against_measurements": ["This model missed our pass mark against published processes (70% of each outcome right, and temperatures within 50 K, better than guessing their median and 75% in order). So did an earlier version, whose cases guided its changes. It ran at its own doses, on flat faces, and is fitted to no case, but wasn't built blind to any. Growth counted, self-limited or not, at any temperature that the paper tried, unless one foreign solid stayed favoured. The figures are rev-vdW-DF2's. Its new cases are too few for a pass. Of 6 processes that grew the metal, it grew it in 3, but all of those are just old cases with one more dose. In 6 that grew an oxide or a nitride, it grew no metal, but nothing else either. For 7 precursors, its temperatures of decomposition were a mean 219 K from the published ones (42% of the absolute temperature; +162 K with its sign), or 120 K (23%; +40 K) if their carbon can become graphite, against 85 K for guessing their median. Many of the published ones are only upper bounds, and one is disputed. On the old cases, which are no test of the changes, it grew the metal in 19 of the 24 that did (RPBE in 4, and rev-vdW-DF2 in 2 if every adsorbate crowds every other), and wrongly in 3 of the 11 that didn't. It was off by 78 K (16%; +58 K) in 18 lowest reported temperatures of growth, against 47 K for guessing, and by 267 K (50%; +255 K) in 8 of decomposition, or 126 K (24%; +37 K) with graphite, against 86 K. Temperatures outside 50 to 650 °C count as those ends, and without graphite 9 of the 15 precursors didn't decompose below 650 °C. Most of the processes that grew the metal burn the ligands of Ru, Rh or Ir, and none confirms the model's growth from a chloride, or of a silicide or an aluminide.", "The model also missed our pass mark on published processes for Co, Cu, Ni, Pt, W and four nitrides, with no silicide or aluminide among them. They were listed beforehand, but the model was then changed after runs on closely related cycles, and a few weren't calculated. In rev-vdW-DF2 it grew the metal in 13 of 15 that did (7 if every adsorbate crowds every other, and 4 in RPBE), though two of those were only a Cu precursor's own decomposition. The count stayed at 13 until more of nitrogen's steps were added, which made it 14, but that came after these results had been seen, so the gain is no test. It grew the metal in just 2 of 12 more that had been set aside as poorer tests. It grew a conducting nitride in 2 of 10 that did, and only from 450 °C. Of 28 that gave an oxide, another nitride or nothing, it wrongly grew the conductor in 11 (4 with that crowding), and nothing in 14. With O₂ or O₃ as the only co-reactant, all 12 processes of Co, Cu, Ni and W really gave oxides, but it gave the metal in 7. It was off by a mean 122 K (23% of the absolute temperature; +89 K with its sign) in 11 lowest reported temperatures of growth, most of all on the nitrides, against 79 K for guessing their median. In 11 temperatures of decomposition, many only bounds and none on Cu or Ni, it was off by 264 K (51%; +264 K), or 135 K (26%; +84 K) with graphite, against 66 K. Those figures count as 650 °C the 2 that didn't grow below that, and the 7 that didn't decompose (1 with graphite).", "Against the tabulated enthalpies of 26 whole reactions of 12 precursors (halides, carbonyls and RuO₄), for each molecule of precursor, the mean absolute error was 1.57 eV (47% of the mean size) in rev-vdW-DF2, 1.59 (47%) in r²SCAN+rVV10, 1.94 (57%) in optB88-vdW and 1.76 (52%) in RPBE. Every one was too far uphill in every method, so the methods' spread doesn't show this error. VASP repeated three of them in all but RPBE, and was a further 0.05 to 0.36 eV uphill (2% to 13% of the error). In rev-vdW-DF2, 93 differences between them of over 0.3 eV (5.1 on average) were 15% off, and 95% had the right sign. So rev-vdW-DF2 missed our pass mark (0.5 eV and 15%). For 3 that burn two precursors' ligands, the mean absolute error was 5.53 eV (8.9% of the mean size) in rev-vdW-DF2, 4.46 (7.1%) in r²SCAN+rVV10, 5.67 (9.1%) in optB88-vdW and 4.88 (7.8%) in RPBE. So rev-vdW-DF2 missed our pass mark (the same).", "Against 15 barriers of small molecules on Ru, Rh, Ir and NiAl, derived from measurements (three are those of functionals that match molecular beams, one of them RPBE), the mean absolute error was 0.41 eV (46% of the mean size) in rev-vdW-DF2, 0.50 (55%) in r²SCAN+rVV10, 0.35 (39%) in optB88-vdW and 0.16 (18%) in RPBE. On average rev-vdW-DF2 put the 7 from the gas 0.56 eV (77%) too low, the 5 splittings on the surface 0.29 eV (31%) too low and the 3 recombinations 0.28 eV (22%) too high. In rev-vdW-DF2, 29 differences between them of over 0.2 eV (0.87 on average) were 58% off, and 86% had the right sign. So rev-vdW-DF2 missed our pass mark (0.2 eV and 25%, with differences under 50% off and 85% right in sign). RPBE met it. Trends between faces are barely tested. No measured case had a halogen, a precursor or a large ligand, or was on Mo or a silicide.", "Against 9 binding energies of H, O and small molecules on Ru, Rh and Ir, derived from measurements, the mean absolute error was 0.33 eV (29% of the mean size) in rev-vdW-DF2, 0.49 (43%) in r²SCAN+rVV10, 0.33 (29%) in optB88-vdW and 0.29 (25%) in RPBE. In rev-vdW-DF2, all of them were too strong. RPBE's error is mostly that of NH₃ and two alkanes, which it binds too weakly or not at all. In rev-vdW-DF2, 7 differences between them of over 0.2 eV (0.61 on average) were 25% off, and 100% had the right sign. So rev-vdW-DF2 missed our pass mark (0.2 eV and 25%, with differences under 50% off and 85% right in sign). Trends between faces are barely tested. No measured case had a halogen, a precursor or a large ligand, or was on Mo or a compound."], "this_network": {"fragments": 89, "steps": {"with a saddle": 115, "with no saddle on their lowest proposed path": 3, "with an estimated top": 5, "dropped, since a fragment of theirs falls apart by itself": 1, "left out for want of a value": 1}, "layers": 15, "left_out": ["AlH(hfac)* → AlH* + hfac*"]}, "how_steps_are_given": "Each functional's list is the reaction energy and the barrier (electronic, in eV), and log10 of the rate constant per second at 200, 300 and 400 °C. All are for the bare face, and count from reactants that lie apart, so crowding changes them. A rate is the constant times each reactant's coverage, and a landing's is for one site at its dose's pressure. The bonds and the prefactor are rev-vdW-DF2's, and the prefactor goes with the electronic barrier at 300 °C. The lists of fastest steps rank only scissions, chosen transfers and desorption, and not additions or most other reverse steps, which may be faster.", "cycle": {"simulation": "rev-vdW-DF2's at 375 °C", "outcome": "the cycles deposit an excess of the co-reactant's metal, off the film's composition, with solid Al2O3 favoured; the co-reactant by itself, from the clean face, goes on depositing its own metal", "its last cycle's balance for each Cu atom, to two figures, without traces but with side reactions, which an endless supply of gas can make huge": "Cu(hfac)2(g) + 780000 [AlH(CH3)2]2(g) + 240 [AlH(CH3)2]3(g) + 1.8e+07 AlH(CH3)2(g) → 0.12 Cu2Al3(s) + 0.7 CuAl2(s) + 0.054 CuAl(s) + 6.7e+06 Al(s) + 0.92 Al(hfac)(CH3)2(g) + 1.3e+07 Al(CH3)3(g) + 9900 AlH2(CH3)(g) + 0.29 AlH3(g) + 1.1 CH3CCH(g) + 0.23 C2H4(g) + 0.86 C2H2(g) + 1e+07 H2(g) + 300 CH3(g) + 340 CH4(g) + 2.2 H2O(g) + 6.5 HF(g)", "route": "A closed route for one unit of film, which doesn't run at any useful rate. It's pieced together from the commonest steps in any of that simulation's cycles, with a preference for taking up a co-reactant and for ordinary by-products.", "net": {"reaction": "Cu(hfac)2(g) + [AlH(CH3)2]3(g) → CuAl(s) + 2 Al(hfac)(CH3)2(g) + 1/2 H2(g) + 2 CH4(g)", "electronic energy, and free energy at 200, 300 and 400 °C with each gas at 1 bar, in eV": {"rev-vdW-DF2": [-5.44, -6.75, -7.03, -7.31], "r²SCAN+rVV10": [-5.43, -6.74, -7.02, -7.3], "optB88-vdW": [-5.2, -6.51, -6.79, -7.07], "RPBE": [-5.3, -6.61, -6.89, -7.17]}, "agreement": "The functionals agree on the sign at 300 °C, where they differ by up to 0.24 eV, or 3% of its mean size.", "by_other_methods": {"about": "Enthalpy at 298 K, partly from measurement. The gases and the solid's free atoms are in each method, in Gaussians, with rev-vdW-DF2's vibrations. The atoms condense by their elements' measured enthalpies of sublimation (CRC Handbook, 2000), and a compound forms from its elements in rev-vdW-DF2. It has no spin–orbit coupling, whose lowering of a heavy atom would put deposition further downhill. No rate or simulation uses it. Against the tabulated enthalpies of 12 reductions of gaseous halides and oxides by H₂, the mean absolute error was 0.46 eV (20% of the mean size) in ωB97M-V, 0.55 (23%) in ωB97M(2) and 0.35 (15%) in CCSD(T). So ωB97M-V missed our pass mark (0.5 eV and 15%). On the 26 reactions by which the slabs' methods were checked, the mean absolute error was 0.72 eV (21% of the mean size) in ωB97M-V, 0.85 (25%) in ωB97M(2) and 0.32 (9.4%) in CCSD(T). On the 3 that burn ligands, the mean absolute error was 1.68 eV (2.7% of the mean size) in ωB97M-V, 1.68 (2.7%) in ωB97M(2) and 0.32 (2.1%) in CCSD(T) (on the 1 that gave a value). No scored case had Rh or Ir.", "enthalpy_at_25_°C_eV": {"ωB97M-V": -5.17, "ωB97M(2)": -5.25}}}, "doses": [{"dose": "Cu(hfac)2", "sum": "3 Al(s) + Cu(hfac)2(g) → CuAl(s) + 2 Al(hfac)*", "steps": [{"step": "Cu(hfac)2(g) → Cu(hfac)2*", "rev-vdW-DF2": [-5.24, 0.0, 3.6, 3.5, 3.5], "r²SCAN+rVV10": [-5.44, 0.0, 3.6, 3.5, 3.5], "optB88-vdW": [-5.73, 0.0, 3.6, 3.5, 3.5], "RPBE": [-2.63, 0.0, 3.6, 3.5, 3.5]}, {"step": "Cu(hfac)2* → Cu(hfac)* + hfac*", "rev-vdW-DF2": [-1.48, 0.28, 9.8, 10.3, 10.7], "r²SCAN+rVV10": [-1.35, 0.53, 7.2, 8.2, 8.9], "optB88-vdW": [-1.54, 0.2, 10.7, 11.1, 11.3], "RPBE": [-1.23, 0.13, 11.5, 11.7, 11.9], "bonds_at_the_saddle": "Cu–O 3.65 Å", "log10_prefactor": 12.8}, {"step": "Cu(hfac)* → Cu* + hfac*", "rev-vdW-DF2": [0.12, 0.83, 4.0, 5.5, 6.6], "r²SCAN+rVV10": [0.44, 1.15, 0.6, 2.8, 4.3], "optB88-vdW": [0.05, 0.77, 4.7, 6.1, 7.1], "RPBE": [0.01, 0.69, 5.6, 6.8, 7.7], "bonds_at_the_saddle": "Cu–O 3.54 Å", "log10_prefactor": 12.9}, {"step": "Al(s) → Al*", "times": "3", "reaction_energy_eV": {"rev-vdW-DF2": 0.15, "r²SCAN+rVV10": 0.38, "optB88-vdW": 0.03, "RPBE": 0.23}}, {"step": "Al* + hfac* → Al(hfac)*", "times": "2", "rev-vdW-DF2": [-0.4, 2.2, 4.1, 5.4], "r²SCAN+rVV10": [-0.58, 1.03, 2.1, 4.0, 5.3], "optB88-vdW": [-0.32, 1.1, 1.4, 3.4, 4.8], "RPBE": [-0.17, 1.23, 0.0, 2.2, 3.8], "bonds_at_the_saddle": "Al–O 3.64 Å", "log10_prefactor": 13.1}, {"step": "Cu* → Cu(s)", "reaction_energy_eV": {"rev-vdW-DF2": -0.56, "r²SCAN+rVV10": -0.84, "optB88-vdW": -0.5, "RPBE": -0.47}}, {"step": "Cu(s) + Al* → CuAl(s)", "reaction_energy_eV": {"rev-vdW-DF2": -0.6, "r²SCAN+rVV10": -0.85, "optB88-vdW": -0.48, "RPBE": -0.65}}]}, {"dose": "AlH(CH3)2", "sum": "2 Al(hfac)* + [AlH(CH3)2]3(g) → 3 Al(s) + 2 Al(hfac)(CH3)2(g) + 1/2 H2(g) + 2 CH4(g)", "steps": [{"step": "[AlH(CH3)2]3(g) → 3 AlH(CH3)2*", "rev-vdW-DF2": [-2.66, 0.0, 2.6, 1.5, -1.0], "r²SCAN+rVV10": [-3.19, 0.0, 2.7, 2.1, 1.0], "optB88-vdW": [-2.56, 0.0, 3.2, 2.1, -0.3], "RPBE": [-0.95, 0.0, 0.3, -2.1, -4.8]}, {"step": "AlH(CH3)2* → Al(CH3)2* + H*", "times": "3", "rev-vdW-DF2": [0.24, 0.68, 6.6, 7.8, 8.6], "r²SCAN+rVV10": [0.39, 0.74, 5.9, 7.2, 8.2], "optB88-vdW": [0.2, 0.74, 5.9, 7.2, 8.2], "RPBE": [0.26, 0.75, 5.8, 7.2, 8.1], "bonds_at_the_saddle": "Al–H 2.62 Å", "log10_prefactor": 13.7}, {"step": "Al(CH3)2* → Al(CH3)* + CH3*", "times": "3", "rev-vdW-DF2": [-0.18, 0.36, 9.6, 10.2, 10.7], "r²SCAN+rVV10": [0.06, 0.47, 8.4, 9.3, 9.9], "optB88-vdW": [-0.29, 0.32, 10.1, 10.7, 11.1], "RPBE": [-0.4, 0.3, 10.3, 10.8, 11.3], "bonds_at_the_saddle": "Al–C 3.56 Å", "log10_prefactor": 13.5}, {"step": "Al(CH3)* → Al* + CH3*", "rev-vdW-DF2": [-0.15, 0.39, 7.7, 8.5, 9.0], "r²SCAN+rVV10": [-0.12, 0.43, 7.3, 8.1, 8.7], "optB88-vdW": [-0.17, 0.39, 7.8, 8.5, 9.0], "RPBE": [0.01, 0.63, 5.2, 6.3, 7.1], "bonds_at_the_saddle": "Al–C 3.16 Å", "log10_prefactor": 11.9}, {"step": "Al(hfac)* + CH3* → Al(hfac)(CH3)*", "times": "2", "rev-vdW-DF2": [-0.64, 0.62, 5.7, 6.8, 7.6], "r²SCAN+rVV10": [-0.86, 0.52, 6.7, 7.7, 8.4], "optB88-vdW": [-0.64, 0.64, 5.5, 6.6, 7.5], "RPBE": [-0.68, 0.42, 7.8, 8.6, 9.1], "bonds_at_the_saddle": "Al–C 2.78 Å", "log10_prefactor": 12.3}, {"step": "Al(hfac)(CH3)* + CH3* → Al(hfac)(CH3)2*", "times": "2", "rev-vdW-DF2": [0.59, 1.17, -0.4, 1.8, 3.3], "r²SCAN+rVV10": [0.55, 1.14, 0.0, 2.1, 3.5], "optB88-vdW": [0.59, 1.19, -0.6, 1.6, 3.1], "RPBE": [0.76, 1.33, -2.1, 0.4, 2.1], "bonds_at_the_saddle": "Al–C 2.48 Å", "log10_prefactor": 12.1}, {"step": "Al(hfac)(CH3)2* → Al(hfac)(CH3)2(g)", "times": "2", "rev-vdW-DF2": [2.78, 2.78, -9.0, -3.9, -0.4], "r²SCAN+rVV10": [3.05, 3.05, -11.9, -6.3, -2.4], "optB88-vdW": [3.06, 3.06, -12.1, -6.4, -2.5], "RPBE": [0.69, 0.69, 13.0, 13.1, 13.1], "log10_prefactor": 20.5}, {"step": "Al(CH3)* + H* → Al* + CH4*", "times": "2", "rev-vdW-DF2": [-0.07, 1.37, -1.8, 0.8, 2.5], "r²SCAN+rVV10": [-0.1, 1.28, -0.8, 1.6, 3.2], "optB88-vdW": [0.01, 1.5, -3.2, -0.4, 1.5], "RPBE": [-0.09, 1.44, -2.5, 0.1, 2.0], "bonds_at_the_saddle": "Al–C 2.23 Å, C–H 1.50 Å", "log10_prefactor": 12.8}, {"step": "CH4* → CH4(g)", "times": "2", "rev-vdW-DF2": [0.13, 0.13, 11.1, 11.2, 11.2], "r²SCAN+rVV10": [0.14, 0.14, 11.0, 11.1, 11.1], "optB88-vdW": [0.17, 0.17, 10.8, 10.9, 10.9], "RPBE": [-0.05, 0.0, 13.0, 12.8, 12.6], "log10_prefactor": 12.3}, {"step": "2 H* → H2*", "times": "1/2", "rev-vdW-DF2": [0.36, 0.85, 4.6, 6.1, 7.2], "r²SCAN+rVV10": [0.34, 0.98, 3.3, 5.0, 6.2], "optB88-vdW": [0.46, 0.93, 3.8, 5.4, 6.6], "RPBE": [0.26, 0.89, 4.3, 5.8, 6.9], "bonds_at_the_saddle": "H–H 0.97 Å", "log10_prefactor": 13.6}, {"step": "H2* → H2(g)", "times": "1/2", "rev-vdW-DF2": [0.05, 0.05, 12.0, 12.0, 11.9], "r²SCAN+rVV10": [0.05, 0.05, 12.1, 12.0, 11.9], "optB88-vdW": [0.06, 0.06, 11.9, 11.9, 11.8], "RPBE": [-0.01, 0.0, 12.7, 12.5, 12.4], "log10_prefactor": 12.4}, {"step": "Al* → Al(s)", "times": "3", "reaction_energy_eV": {"rev-vdW-DF2": -0.15, "r²SCAN+rVV10": -0.38, "optB88-vdW": -0.03, "RPBE": -0.23}}]}]}, "competing_reactions": {"fastest_steps_of_each_reactant_and_ligand": {"Cu(hfac)2*": [{"step": "Cu(hfac)2* → Cu(CF2C(O)CHC(CF3)O)(hfac)* + F*, with no saddle by assumption", "note": "Many starts of Cu(hfac)2* fell apart as they relaxed on the learned potential PET-MAD, so the simulation lets it split and rejoin with no saddle, beside any path that has one. DFT didn't test that.", "reaction_energy_eV": {"rev-vdW-DF2": -2.26, "r²SCAN+rVV10": -2.28, "optB88-vdW": -2.41, "RPBE": -2.24}}, {"step": "Cu(hfac)2* → Cu(hfac)* + hfac*", "values": "as above"}, {"step": "Cu(hfac)2* → Cu(CF3C(O)CC(CF3)O)(hfac)* + H*", "note": "Its top isn't a converged saddle, but is held where a learned potential's was. In DFT further bonds parted beyond its top.", "rev-vdW-DF2": [-0.17, 3.9, 5.5, 6.7], "r²SCAN+rVV10": [-0.08, 1.22, 2.4, 4.2, 5.6], "optB88-vdW": [-0.26, 1.12, 3.4, 5.1, 6.3], "RPBE": [0.01, 1.41, 0.3, 2.5, 4.1], "log10_prefactor": 14.9}, {"step": "Cu(hfac)2* → Cu(hfac)2(g)", "rev-vdW-DF2": [5.24, 5.24, -36.1, -26.5, -19.7], "r²SCAN+rVV10": [5.44, 5.44, -38.3, -28.3, -21.2], "optB88-vdW": [5.73, 5.73, -41.3, -30.7, -23.4], "RPBE": [2.63, 2.63, -8.3, -3.5, -0.2], "log10_prefactor": 19.6}], "AlH(CH3)2*": [{"step": "AlH(CH3)2* → AlH(CH3)* + CH3*", "note": "Its lowest proposed path had no saddle. Any further barrier is the height of a pose on that path over the lowest one.", "rev-vdW-DF2": [-0.3, 0.2, 12.0, 12.5, 12.8], "r²SCAN+rVV10": [-0.08, 0.32, 10.7, 11.4, 11.9], "optB88-vdW": [-0.39, 0.14, 12.6, 13.0, 13.1], "RPBE": [-0.43, 0.09, 13.0, 13.1, 13.1], "log10_prefactor": 14.2}, {"step": "AlH(CH3)2* → Al(CH3)2* + H*", "values": "as above"}, {"step": "AlH(CH3)2* → AlH(CH3)2(g)", "rev-vdW-DF2": [1.75, 1.75, 0.3, 3.3, 5.5], "r²SCAN+rVV10": [2.03, 2.03, -2.7, 0.9, 3.4], "optB88-vdW": [1.75, 1.75, 0.3, 3.4, 5.5], "RPBE": [1.03, 1.03, 8.1, 9.8, 10.9], "log10_prefactor": 18.8}], "hfac*": [{"step": "hfac* → CF2C(O)CHC(CF3)O* + F*", "rev-vdW-DF2": [-1.87, 0.01, 12.6, 12.6, 12.6], "r²SCAN+rVV10": [-1.89, 0.0, 12.9, 12.8, 12.8], "optB88-vdW": [-1.96, 0.0, 12.7, 12.7, 12.7], "RPBE": [-2.03, 0.06, 12.0, 12.1, 12.1], "bonds_at_the_saddle": "C–F 1.57 Å", "log10_prefactor": 12.6}, {"step": "hfac* → CF3C(O)CC(CF3)O* + H*", "rev-vdW-DF2": [0.68, 1.77, -3.5, -0.4, 1.7], "r²SCAN+rVV10": [0.75, 1.81, -3.9, -0.8, 1.4], "optB88-vdW": [0.67, 1.91, -4.9, -1.7, 0.6], "RPBE": [0.55, 1.67, -2.4, 0.5, 2.5], "bonds_at_the_saddle": "C–H 1.56 Å", "log10_prefactor": 15.1}], "CH3*": [{"step": "CH3* → CH2* + H*", "rev-vdW-DF2": [0.47, 1.75, -4.9, -2.0, 0.1], "r²SCAN+rVV10": [0.65, 1.89, -6.4, -3.1, -0.9], "optB88-vdW": [0.37, 1.79, -5.3, -2.3, -0.1], "RPBE": [0.61, 1.88, -6.2, -3.0, -0.8], "bonds_at_the_saddle": "C–H 1.62 Å", "log10_prefactor": 13.5}, {"step": "CH3* → CH3(g)", "rev-vdW-DF2": [2.46, 2.46, -9.4, -5.0, -2.0], "r²SCAN+rVV10": [2.31, 2.31, -7.8, -3.7, -0.9], "optB88-vdW": [2.5, 2.5, -9.7, -5.3, -2.2], "RPBE": [2.09, 2.09, -5.4, -1.8, 0.8], "log10_prefactor": 16.6}]}, "the_precursor_alone": {"about": "One dose and purge of the precursor on the clean face at 400 °C, in rev-vdW-DF2's simulation.", "gases_given_off_less_taken_up_per_nm2": {"Cu(hfac)2(g)": -0.64}, "left_on_each_nm2": {"F*": 7.2, "O*": 0.98, "CCCHC(C)O*": 0.98, "Al*": 0.82, "Cu*": 0.29, "CC(O)CHC(C)O*": 0.22}, "one_of_its_routes": "4/5 CuAl(s) + Cu(hfac)2(g) → 1/5 Cu9Al4(s) + 2 CC(O)CHC(C)O* + 12 F*", "steps": [{"step": "Cu(hfac)2(g) → Cu(hfac)2*", "values": "as above"}, {"step": "Cu(hfac)2* → Cu(CF2C(O)CHC(CF3)O)(hfac)* + F*, with no saddle by assumption", "values": "as above"}, {"step": "Cu(CF2C(O)CHC(CF3)O)(hfac)* → Cu(hfac)* + CF2C(O)CHC(CF3)O*", "rev-vdW-DF2": [-1.1, 0.16, 10.8, 11.1, 11.4], "r²SCAN+rVV10": [-0.96, 0.19, 10.5, 10.9, 11.2], "optB88-vdW": [-1.09, 0.15, 10.9, 11.2, 11.4], "RPBE": [0.1, 11.5, 11.7, 11.9], "bonds_at_the_saddle": "Cu–C 2.85 Å", "log10_prefactor": 12.6}, {"step": "Cu(hfac)* → Cu* + hfac*", "values": "as above"}, {"step": "hfac* → CF2C(O)CHC(CF3)O* + F*", "values": "as above"}, {"step": "CF2C(O)CHC(CF3)O* → CF3C(O)CHC(CF)O* + F*", "times": "2", "note": "Its lowest proposed path had no saddle. Any further barrier is the height of a pose on that path over the lowest one.", "rev-vdW-DF2": [-1.8, 0.08, 12.2, 12.3, 12.4], "r²SCAN+rVV10": [-1.74, 0.1, 12.0, 12.1, 12.2], "optB88-vdW": [-1.96, 0.04, 12.5, 12.6, 12.6], "RPBE": [-1.72, 0.14, 11.5, 11.7, 11.9], "log10_prefactor": 13.0}, {"step": "CF3C(O)CHC(CF)O* → CF2C(O)CHC(CF)O* + F*", "times": "2", "rev-vdW-DF2": [-1.53, 0.24, 10.1, 10.5, 10.8], "r²SCAN+rVV10": [-1.55, 0.23, 10.2, 10.6, 10.9], "optB88-vdW": [-1.69, 0.21, 10.4, 10.7, 11.0], "RPBE": [-1.03, 0.4, 8.4, 9.2, 9.7], "bonds_at_the_saddle": "C–F 1.58 Å", "log10_prefactor": 12.6}, {"step": "CF2C(O)CHC(CF)O* → CC(O)CHC(CF2)O* + F*", "times": "2", "rev-vdW-DF2": [-2.48, 0.4, 8.9, 9.6, 10.2], "r²SCAN+rVV10": [-2.61, 0.4, 8.9, 9.6, 10.2], "optB88-vdW": [-2.48, 0.42, 8.6, 9.4, 10.0], "RPBE": [-2.77, 0.37, 9.2, 9.9, 10.4], "bonds_at_the_saddle": "C–F 1.72 Å", "log10_prefactor": 13.1}, {"step": "CC(O)CHC(CF2)O* → CC(O)CHC(CF)O* + F*", "times": "2", "rev-vdW-DF2": [-1.58, 0.18, 11.2, 11.5, 11.7], "r²SCAN+rVV10": [-1.69, 0.16, 11.5, 11.7, 11.9], "optB88-vdW": [-1.72, 0.12, 11.9, 12.1, 12.2], "RPBE": [-1.39, 0.28, 10.2, 10.7, 11.0], "bonds_at_the_saddle": "C–F 1.82 Å", "log10_prefactor": 13.1}, {"step": "CC(O)CHC(CF)O* → CC(O)CHC(C)O* + F*", "times": "2", "rev-vdW-DF2": [-2.13, 0.15, 12.2, 12.4, 12.6], "r²SCAN+rVV10": [-2.06, 0.29, 10.7, 11.2, 11.5], "optB88-vdW": [-2.17, 0.09, 12.8, 12.9, 13.0], "RPBE": [-2.11, 0.1, 12.8, 12.9, 13.0], "bonds_at_the_saddle": "C–F 1.93 Å", "log10_prefactor": 13.7}, {"step": "Cu* → Cu(s)", "values": "as above"}, {"step": "9/5 CuAl(s) → 1/5 Cu9Al4(s) + Al*", "times": "4/9", "reaction_energy_eV": {"rev-vdW-DF2": 0.4, "r²SCAN+rVV10": 0.63, "optB88-vdW": 0.31, "RPBE": 0.45}}, {"step": "9/4 Cu(s) + Al* → 1/4 Cu9Al4(s)", "times": "4/9", "reaction_energy_eV": {"rev-vdW-DF2": -0.84, "r²SCAN+rVV10": -1.13, "optB88-vdW": -0.69, "RPBE": -0.91}}]}, "by_thermodynamics": {"about": "Each reactant's most favourable overall reaction by itself or with the film, whatever its rate, among the calculated solids and this network's gases, by rev-vdW-DF2's free energy at 300 °C.", "Cu(hfac)2": {"reaction": "178/5 CuAl(s) + Cu(hfac)2(g) → 61/15 Cu9Al4(s) + 4/3 Al2O3(s) + 19/6 Al4C3(s) + 4 AlF3(s) + 1/2 CH4(g)", "electronic energy, and free energy at 200, 300 and 400 °C with each gas at 1 bar, in eV": {"rev-vdW-DF2": [-48.49, -46.84, -46.42, -46.05], "r²SCAN+rVV10": [-52.62, -50.97, -50.56, -50.18], "optB88-vdW": [-52.23, -50.59, -50.17, -49.8], "RPBE": [-39.83, -38.19, -37.77, -37.4]}, "agreement": "The functionals agree on the sign at 300 °C, where they differ by up to 12.79 eV, or 28% of its mean size."}, "AlH(CH3)2": {"reaction": "AlH(CH3)2(g) → 1/4 Al4C3(s) + H2(g) + 5/4 CH4(g)", "electronic energy, and free energy at 200, 300 and 400 °C with each gas at 1 bar, in eV": {"rev-vdW-DF2": [-1.36, -1.75, -1.82, -1.89], "r²SCAN+rVV10": [-1.48, -1.88, -1.94, -2.01], "optB88-vdW": [-1.33, -1.72, -1.79, -1.85], "RPBE": [-0.99, -1.39, -1.45, -1.52]}, "agreement": "The functionals agree on the sign at 300 °C, where they differ by up to 0.49 eV, or 28% of its mean size."}}, "decomposition_in_the_gas": {"method": "Single points in Gaussian bases in our DFT code, on PBE0-D3(BJ) structures, for the single steps that a search with the learned potential OrbMol-v2 found likeliest. Saddles have transition-state theory's rates, and bonds that break without one a ceiling, from rejoining at every collision. The rates are for 10 Pa of the vapour in 100 Pa of N2, and are forward ones alone, so less is lost where the products rejoin. Surfaces, chains and routes of several steps aren't counted, and can be far faster. Against 5 measured rates of silanes' and aluminium alkyls' eliminations at high pressure, the rates were off by a mean factor of 18.1 in ωB97M-V, 19.8 in PBE0-D3(BJ) and 86.0 in r²SCAN-D4. As free-energy barriers, in ωB97M-V, 8 differences between them of over 0.2 eV (0.68 on average) were 29% off, and 100% had the right sign. So ωB97M-V missed our pass mark (tenfold, with differences under 50% off and 85% right in sign). No transition metal's rate was checked, nor the slowing at low pressure. These rates aren't in the simulation.", "Cu(hfac)2": {"fastest_at_400_°C": "Cu(hfac)2 → Cu(hfac) + hfac", "log10 of a ceiling on the calculated channels' forward rate per second at 200, 300 and 400 °C": {"ωB97M-V": [-12.0, -6.1, -2.0], "PBE0-D3(BJ)": [-12.3, -6.5, -2.4], "r²SCAN-D4": [-9.9, -5.6, -2.3], "ωB97M(2)": [-8.6, -3.4, 0.3]}}, "AlH(CH3)2": {"fastest_at_400_°C": "AlH(CH3)2 → AlH(CH3) + CH3", "log10 of a ceiling on the calculated channels' forward rate per second at 200, 300 and 400 °C": {"ωB97M-V": [-20.9, -14.0, -9.5], "PBE0-D3(BJ)": [-19.9, -12.5, -7.8], "r²SCAN-D4": [-18.8, -11.5, -6.9], "ωB97M(2)": [-21.1, -13.9, -9.3], "CCSD(T)": [-20.2, -13.2, -8.7]}, "notes_on_the_results": {"doubts": ["The splitting of Al2H2(CH3)4 or Al3H3(CH3)6 isn't counted as decomposition. In ωB97M-V, under 0.1% of the formula units in 10 Pa are single AlH(CH3)2 at 100 °C, and 99.9% at 400 °C. The total lacks their reactions with each other, and the oligomers' own channels."]}}}}, "simulated_growth": {"about": "Simulated every 25 °C. Growth is the metal's atoms a nm² in the last cycle, and counts from 0.15. It's unlimited, as in chemical vapour deposition, if it's over 30 or if a dose of the precursor by itself still deposits over a quarter as much after 200 to 1,900 s of it, on the shared steps, which lack any traps or routes that this cycle's add. That deposit may then still be changing, by tenfold or more. What one reactant deposits otherwise is named at about that share, and etching is a net loss of the metal. Such rates assume an endless supply of gas. Self-limited growth needn't be saturated, since the cycle may clear the residues that stop a reactant by itself. A window is where growth is self-limited, the metal's share of the deposit is within 9 at.% of the film's, the precursor doesn't go on depositing with its residues, and no foreign solid is named. One is named only if it's favoured at the end of every dose (in unlimited growth, of the precursor's), among the elements and the incomplete set of compounds, nearly all binary, that were calculated. The face also has to hold over one atom a nm² of each of its foreign elements, even if only in whole ligands, so a solid may be favoured within a window too. Of several, the one that gains most for each of its atoms is named, though another may be more stable. All four functionals put every checked deposition from a halide, a carbonyl or RuO4 too far uphill, by about half of its enthalpy's mean size, so a lack of growth, or etching, may be false even where they agree.", "doubt": "As the precursor lands, a ligand already lets go of much of its hold on the metal, so its binding includes that, and its first barriers aren't those of the whole molecule. Whether a search finds such a form is partly chance, and can make similar precursors' binding differ by over 2 eV. The precursor's carbon has no sink in the model's main runs, so any that stays shuts the face, and limits the growth by assumption. A lack of deposition by the precursor alone, or a window's upper end, is therefore no sign that it's stable. In the other limit, if its carbon can also become graphite with no barrier, which may be too easy, the precursor alone still stops up to 650 °C in rev-vdW-DF2. Other residues, or fragments that don't reach bare C, can still shut the face, so that is no sign of stability either. No calculated solid limits how fast AlH3 can leave, so that volatility is assumed. Near or below the simulated amounts of F* and O*, DFT's layers rebuild the face or react, so their saturation is unsure, and a real face may go on reacting.", "rev-vdW-DF2": {"outcomes": {"50 to 200 °C": "no growth of CuAl, with solid Al2O3 favoured; the co-reactant by itself, from the clean face, goes on depositing its own metal", "225 to 350 °C": "the cycles deposit an excess of the co-reactant's metal, with solid Al2O3 favoured; the co-reactant by itself, from the clean face, goes on depositing its own metal", "375 to 525 °C": "the cycles deposit an excess of the co-reactant's metal, off the film's composition, with solid Al2O3 favoured; the co-reactant by itself, from the clean face, goes on depositing its own metal", "550 to 650 °C": "the cycles deposit an excess of the co-reactant's metal, off the film's composition, with solid C favoured; the co-reactant by itself, from the clean face, goes on depositing its own metal"}, "°C": [100, 150, 200, 250, 300, 350, 400], "Cu in a cycle": [0, 0, 0, 0.011, 0, 0.051, 0.3], "Al in a cycle": [0, 0, 0.032, 6900, 10000, 550000, 4100000], "Cu from the precursor alone, with no sink for its carbon": [0, 0, 0, 0, 0, 0, 0], "Cu from the precursor alone, if its residues can form solids, and its carbon graphite, with no barrier": [0, 0, 0, 0, 0, 0, 0], "atoms from AlH(CH3)2 alone, in one dose after a long exposure of the clean face": [52, 1500, 19000, 160000, 840000, 3100000, 4400000], "still_changing_in_the_last_cycle": "200 and 275 to 300 °C", "C left in broken ligands by its first dose": [7.3, 7.1, 7.0, 6.6, 6.2, 6.1, 6.0], "at_200_°C_where_the_cycles_give_no_growth": {"left_on_each_nm2": {"Al(CH3)*": 6.6, "F*": 6.3, "O*": 1.2, "CCCHC(C)O*": 1.2}, "most_limiting_step": "None was confirmed. Making CC(O)CHC(C)O* → CCCHC(C)O* + O* ten times faster both ways raises the growth a few cycles later from 0.00029 to 0.00082, the most of 4 tried that pile up no residue, but that gain fades. Over the last 20 of 200 more cycles the mean growth is 0.00039 with that haste, and 0.00039 without. No other step was followed so long."}}, "r²SCAN+rVV10": {"outcomes": {"50 to 75 °C": "no growth of CuAl, with solid Al2O3 favoured", "100 to 200 °C": "no growth of CuAl, with solid Al2O3 favoured; the co-reactant by itself, from the clean face, goes on depositing its own metal", "225 to 375 °C": "the cycles deposit an excess of the co-reactant's metal, with solid Al2O3 favoured; the co-reactant by itself, from the clean face, goes on depositing its own metal", "400 to 450 °C": "the cycles deposit an excess of the co-reactant's metal, off the film's composition, with solid Al2O3 favoured; the co-reactant by itself, from the clean face, goes on depositing its own metal", "475 to 575 °C": "the cycles deposit an excess of the co-reactant's metal, off the film's composition, with solid Al4C3 favoured; the co-reactant by itself, from the clean face, goes on depositing its own metal", "600 to 650 °C": "the cycles deposit an excess of the co-reactant's metal, off the film's composition, with solid C favoured; the co-reactant by itself, from the clean face, goes on depositing its own metal"}, "°C": [100, 150, 200, 250, 300, 350, 400], "Cu in a cycle": [0, 0, 0, 0.0062, 0, 0.033, 0.2], "Al in a cycle": [0, 0, 0, 800, 1400, 130000, 900000], "Cu from the precursor alone, with no sink for its carbon": [0.0067, 0, 0, 0, 0, 0, 0], "Cu from the precursor alone, if its residues can form solids, and its carbon graphite, with no barrier": [0.0067, 0, 0, 0, 0, 0, 0], "atoms from AlH(CH3)2 alone, in one dose after a long exposure of the clean face": [0.27, 11, 300, 4600, 37000, 210000, 940000], "still_changing_in_the_last_cycle": "275 to 325 °C", "C left in broken ligands by its first dose": [4.0, 5.7, 6.4, 6.4, 6.3, 6.2, 6.1], "at_200_°C_where_the_cycles_give_no_growth": {"left_on_each_nm2": {"F*": 7.1, "AlH(CH3)*": 6.7, "Al*": 2.1, "AlH2(CH3)*": 0.88}, "most_limiting_step": "None was confirmed. Making CH3* → CH3(g) ten times faster both ways raises the growth a few cycles later from 3.3e-06 to 6.4e-06, the most of 14 tried that pile up no residue, but that gain fades. Over the last 20 of 200 more cycles the mean growth is 0.00031 with that haste, and 0.00031 without. No other step was followed so long."}}, "optB88-vdW": {"outcomes": {"50 to 225 °C": "no growth of CuAl, with solid Al2O3 favoured; the co-reactant by itself, from the clean face, goes on depositing its own metal", "250 to 475 °C": "the cycles deposit an excess of the co-reactant's metal, with solid Al2O3 favoured; the co-reactant by itself, from the clean face, goes on depositing its own metal", "500 to 525 °C": "the cycles deposit an excess of the co-reactant's metal, off the film's composition, with solid Al2O3 favoured; the co-reactant by itself, from the clean face, goes on depositing its own metal", "550 to 650 °C": "the cycles deposit an excess of the co-reactant's metal, off the film's composition, with solid C favoured; the co-reactant by itself, from the clean face, goes on depositing its own metal"}, "°C": [100, 150, 200, 250, 300, 350, 400], "Cu in a cycle": [0, 0, 0, 0, 0.0056, 0.0093, 0], "Al in a cycle": [0, 0, 0, 60, 3500, 22000, 4600], "Cu from the precursor alone, with no sink for its carbon": [0, 0, 0, 0, 0, 0, 0], "Cu from the precursor alone, if its residues can form solids, and its carbon graphite, with no barrier": [0, 0, 0, 0, 0, 0, 0.0059], "atoms from AlH(CH3)2 alone, in one dose after a long exposure of the clean face": [9.0, 270, 4100, 38000, 220000, 790000, 2200000], "still_changing_in_the_last_cycle": "225 and 300 to 400 °C", "C left in broken ligands by its first dose": [7.7, 7.5, 7.0, 6.2, 5.9, 5.9, 5.9], "at_225_°C_where_the_cycles_give_no_growth": {"left_on_each_nm2": {"Al*": 11, "Al(CH3)*": 7.4, "F*": 6.9, "O*": 1.2}, "most_limiting_step": "F* + H* → HF*, in the dose and purge of AlH(CH3)2. Its barrier on the bare face is 1.97 eV. Made ten times faster both ways, it raises the growth a few cycles later from 2.9e-07 to 3e-06, the most of 28 tried that pile up no residue. Over the last 20 of 200 more cycles the mean growth is 0.00026 with that haste, and 3.3e-05 without."}}, "RPBE": {"outcomes": {"50 to 200 °C": "no growth of CuAl, with solid Al2O3 favoured; the co-reactant by itself, from the clean face, goes on depositing its own metal", "225 to 400 °C": "the cycles deposit an excess of the co-reactant's metal, with solid Al2O3 favoured; the co-reactant by itself, from the clean face, goes on depositing its own metal", "425 to 525 °C": "the cycles deposit an excess of the co-reactant's metal, off the film's composition, with solid Al2O3 favoured; the co-reactant by itself, from the clean face, goes on depositing its own metal", "550 to 650 °C": "the cycles deposit an excess of the co-reactant's metal, off the film's composition, with solid C favoured; the co-reactant by itself, from the clean face, goes on depositing its own metal"}, "°C": [100, 150, 200, 250, 300, 350, 400], "Cu in a cycle": [0, 0, 0, 0, 0.0069, 0, 0.11], "Al in a cycle": [0, 0, 0.21, 89, 1000, 620, 190000], "Cu from the precursor alone, with no sink for its carbon": [0, 0, 0, 0, 0, 0, 0], "Cu from the precursor alone, if its residues can form solids, and its carbon graphite, with no barrier": [0, 0, 0, 0, 0, 0, 0], "atoms from AlH(CH3)2 alone, in one dose after a long exposure of the clean face": [44, 880, 7200, 33000, 130000, 210000, 210000], "still_changing_in_the_last_cycle": "200 to 225 and 275 to 350 °C", "C left in broken ligands by its first dose": [7.6, 7.0, 6.2, 5.4, 5.0, 5.0, 5.0], "at_200_°C_where_the_cycles_give_no_growth": {"left_on_each_nm2": {"Al*": 6.0, "F*": 6.0, "Al(CH3)*": 5.1, "O*": 1.2}, "most_limiting_step": "None was confirmed. Making CH3* → CH3(g) ten times faster both ways raises the growth a few cycles later from 2.3e-06 to 1e-05, the most of 17 tried that pile up no residue, but that gain fades. Over the last 20 of 200 more cycles the mean growth is about 0 with that haste, and 2.9e-06 without. No other step was followed so long."}}, "rev-vdW-DF2, if every adsorbate crowds every other": {"50 to 100 °C": "no growth of CuAl, with solid Al2O3 favoured", "125 to 475 °C": "no growth of CuAl, with solid Al2O3 favoured; the co-reactant by itself, from the clean face, goes on depositing its own metal", "500 to 550 °C": "the cycles deposit an excess of the co-reactant's metal, off the film's composition, with solid Al4C3 favoured; the co-reactant by itself, from the clean face, goes on depositing its own metal", "575 to 650 °C": "the cycles deposit an excess of the co-reactant's metal, off the film's composition, with solid C favoured; the co-reactant by itself, from the clean face, goes on depositing its own metal"}}, "one_simulated_cycle": {"about": "Cycle 100 of rev-vdW-DF2's simulation at 375 °C, on each nm². Only the largest amounts are given.", "doses": [{"dose": "Cu(hfac)2", "gases_given_off_less_taken_up": {"Cu(hfac)2(g)": -0.16}, "left_after_its_purge": {"O*": 9.3, "Al*": 8.4, "F*": 1.0, "Al(hfac)*": 0.14, "CCCHC(C)O*": 0.13}, "change_in_solids": {"Al(s)": -0.41, "CuAl2(s)": 0.11}}, {"dose": "AlH(CH3)2", "gases_given_off_less_taken_up": {"AlH(CH3)2(g)": -2900000, "Al(CH3)3(g)": 2100000, "H2(g)": 1600000, "[AlH(CH3)2]2(g)": -120000, "AlH2(CH3)(g)": 1600, "CH4(g)": 53, "CH3(g)": 46}, "left_after_its_purge": {"O*": 9.2, "Al*": 8.4}, "change_in_solids": {"Al(s)": 1000000}}]}, "simulated_window_up_to_400_°C": {"rev-vdW-DF2": "none", "r²SCAN+rVV10": "none", "optB88-vdW": "none", "RPBE": "none", "agreement": "No functional has one.", "rev-vdW-DF2, if every adsorbate crowds every other": "none", "rev-vdW-DF2, if the steps whose tops weren't found have no barrier": "none"}}